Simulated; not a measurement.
{"formula": "Sc4SeS5", "space_group": "C2/m", "property": "point defect", "of": {"defect": "F on S's site", "site": ["S", "4i", 0.3379, 0, 0.674]}, "method": {"name": "HSE06 supercell at one k-point, with the atoms held where r²SCAN left them after a search in PBEsol, and corrected for its size", "program": "VASP 6.6.1, with our DFT code for the band gap and the permittivities, and pydefect 0.10.1 for the correction"}, "notes": ["Charges from +1 to −1 were calculated, in a supercell of 50 atoms whose images lie 9.8 Å apart. There, at one mean-value k-point, away from Γ, VASP relaxed twelve defect structures with PBEsol, and then, with r²SCAN, the best at each charge that the defect held. A relaxation stops, often at its first step in the second functional, once it is predicted to gain under 4 meV more in the first or 8 meV in the second, and that gain is counted. One that runs out of steps may have up to 50 meV left. The size correction (after Kumagai and Oba) uses a static permittivity of 14 to 21 by axis, from our DFT code's perturbation theory with r²SCAN. That functional gives this crystal a direct gap of only 0.44 eV, so the permittivity is a rough one, from a coarse k-mesh that avoids the points of high symmetry. Of three sites it is on the one that is lowest at a charge of +1, by 0.41 and 1.22 eV in PBEsol. Its other charges were started only there, and on another site its levels may differ.", "Only the nearest neighbours are listed, so longer bonds may be left out.", "A shallow level's depth isn't the hybrid's own, since the model takes its mass and permittivity from the study in r²SCAN."], "caution": "Some of these results are doubtful; see the notes after them.", "structure": {"cell": {"a": 16.132, "b": 3.732, "c": 7.65, "beta": 105.49}, "sites": [["Sc", "4i", 0.1809, 0, 0.1175], ["Sc", "4i", 0.495, 0, 0.7297], ["Se", "2a", 0, 0, 0], ["S", "2c", 0, 0, 0.5], ["S", "4i", 0.3386, 0, 0.1343], ["S", "4i", 0.3379, 0, 0.674]], "relaxed_in": "r²SCAN", "starting_structure": "a calculated one from the Alexandria database"}, "values": {"host_band_gap_eV": 0.99, "stable_charges": [1, 0], "transition_levels": [{"charges": "+1/0", "above_valence_band_eV": 0.97, "below_conduction_band_eV": 0.02, "kind": "shallow donor"}]}, "ground_state": {"method": "r²SCAN", "program": "our DFT code", "energy_above_hull_meV_per_atom": 95, "magnetic_order": "none"}, "notes_on_the_results": {"notes": ["VASP then ran HSE06 on two of the defect's structures and on the perfect cell, with the atoms held. Those are the states that were stable in r²SCAN or might become so, and the hybrid hasn't tested any other charge. The valence-band top is the perfect cell's highest level, moved by r²SCAN's step from its k-point to the true top, and the gap of 1.0 eV is HSE06's by our DFT code.", "As the Fermi level rises through the gap, the defect's charge goes from +1 to 0. (+1/0) is shallow: no deeper state of its electron was found, and a hydrogen-like model with a calculated band mass of 0.44 free-electron masses binds it by roughly 0.018 eV. No negative state was found to be stable in the gap.", "Counting from the valence-band top, the study from r²SCAN's energies, in the same gap, has (+1/0) shallow, about 0.018 eV from the conduction-band bottom by a hydrogen-like model.", "At a charge of +1, it has 3 Sc at 2.19 to 2.35 Å, where S had 3 Sc at 2.46 to 2.53 Å, and lies 0.6 Å off the site.", "At a charge of −1 the extra electrons spread widely from each of the search's usual starting structures that settled in PBEsol, whose conduction band lies too low. So four distorted starting structures were relaxed again at a k-point where that band lies 0.26 eV higher. None gave a settled structure with those electrons localised in the gap. A DX centre isn't ruled out.", "The remaining notes are on the crystal's structure and ground state.", "In r²SCAN, a gap as narrow as this crystal's is often half the real one, or less."], "on_the_method": {"known_error": "Twenty donors' levels were 0.13 eV from measured ones on average, but the eight deeper than 0.1 eV were 0.3 off and the worst 1.2."}}, "run_times": {"this_property": ["Our DFT code, r²SCAN single point (10 atoms, 36 k-points): 7 s on 4 vCPUs (AMD EPYC).", "Our DFT code, HSE06 single point with band energies (10 atoms, 80 k-points, bands at 2 k-points): 2.3 min on 16 vCPUs (AMD EPYC).", "Our DFT code, r²SCAN single point with band energies (10 atoms, 96 k-points, bands at 4 k-points): 12 s on 4 vCPUs (AMD EPYC).", "Our DFT code, r²SCAN DFPT permittivity and Born charges with their ground state (10 atoms, 36 k-points): 82 s on 16 vCPUs (AMD EPYC).", "Our DFT code, r²SCAN DFPT Γ-point phonons with their ground state (10 atoms, 36 k-points): 5.0 min on 16 vCPUs (AMD EPYC).", "pydefect, finite-size charge corrections, 16 runs: 2 to 4 s each on 4 vCPUs, summing to 38 s.", "Its runs, timed or not, include those on the perfect crystal, and the semilocal search for the defect's structures."]}}